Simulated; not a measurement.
{"formula": "Ta6FeGa2", "space_group": "P-62m", "property": "optical response and colour of a metal", "method": {"name": "r²SCAN", "program": "dft", "known_error": "In our tests on 21 metals, its reflectance near 633 nm missed the measured one by 4 percentage points in the median, but by 19 to 28 in copper, TiN and AuAl₂, and in an earlier test by 38 in VN."}, "notes": ["The spectrum is that of independent particles, without local fields or spin–orbit coupling. The free electrons' damping isn't calculated, but taken as 0.1 eV. The transitions between bands are smeared by 0.1 eV, and their lifetimes, which would smooth peaks and dips, are left out.", "A reflectance is a flat surface's at normal incidence, and the colour is that of its mirror reflection in daylight. They and ε are means over polarisations. The film is free-standing and has that mean ε, and the sunlight is AM1.5G. The sphere is far smaller than the wavelength, and a value for a range is a mean over photon energy.", "These are the figures of the magnetic order that is given, and can change much with that order. The plasma energy and colour can be far off if the moments are false.", "The lowest plasmon is taken as the first energy at which ε₁ rises through zero with an ε₂ under 2, or under 5 if that zero is sharp. The strongest peak of energy loss can lie far higher. Over 8 eV ε₁ often grazes zero, so the plasmon can be many eV wide, and another zero could have counted. Its energy hasn't been tested against measurement.", "The remaining notes are on the crystal's structure and ground state.", "r²SCAN puts the magnetic metals Cr, Fe and Co too low in energy beside many of their compounds, so one that has been made can seem unstable, most of all where that element is among its competing phases."], "caution": "The crystal's structure or ground state is in some doubt; see the notes after the results.", "structure": {"cell": {"a": 7.205, "c": 3.293}, "sites": [["Ta", "3f", 0.407, 0, 0], ["Ta", "3g", 0.7466, 0, 0.5], ["Fe", "1a", 0, 0, 0], ["Ga", "2d", "1/3", "2/3", 0.5]], "relaxed_in": "r²SCAN", "starting_structure": "a calculated one from the Open Quantum Materials Database"}, "values": {"unscreened_plasma_energy_of_free_electrons_eV": 3.75, "least_unscreened_plasma_energy_over_polarisations_eV": 2.07, "polarisation_of_plasmon_and_onset": "along c", "lowest_plasmon_eV": 20.58, "interband_onset_eV": null, "reflectance_percent": {"450 nm": 51, "550 nm": 53, "633 nm": 56, "650 nm": 57}, "permittivity_at_633_nm": {"ε1": 1.6, "ε2": 25}, "interband_ε2": {"0.5 eV": 58, "0.75 eV": 45, "1 eV": 37, "1.25 eV": 31, "1.5 eV": 28, "2 eV": 24, "3 eV": 16, "5 eV": 13}, "colour_CIELAB": {"L*": 78, "a*": 1, "b*": 3, "C*": 3}, "sunlight_absorbed_by_an_opaque_piece_percent": 42, "daylight_through_a_10_nm_film_percent": 20, "width_of_hyperbolic_range_eV": 0.0, "absorption_of_a_small_sphere_in_water_um2_per_um3": {"400 to 700 nm": 12, "700 to 1350 nm": 4.2}, "mean_interband_ε2_from_800_to_2500_nm": 38}, "ground_state": {"method": "r²SCAN", "program": "dft", "energy_above_hull_meV_per_atom": 30, "magnetic_order": "ferromagnetic", "kind_of_order_is_decided_in_this_method": false}, "notes_on_the_results": {"notes": ["The free electrons' plasma energy is 3.75 eV (2.1 across c and 5.8 along c). The plasmon is given for light polarised along c, where the crystal conducts best. That polarisation's ε₁ first rises through zero at 2.96 eV, but with an ε₂ of 14 that is too damped to count as a plasmon. The lowest zero that is sharp, or has little loss, is the plasmon at 20.58 eV.", "For light polarised along c, the ε₂ of the transitions between bands is already over 1 at 0.3 eV, the lowest energy that is looked at, so no onset is given. A clear window, in which it stays under 1 just above the plasmon, is looked for only where the plasmon lies under 5 eV.", "At 633 nm, by axis, ε is 3.0 + 27i across c and −1.3 + 21i along c.", "The absorption of a small sphere of it in water has no strong, clear peak between 0.5 and 5 eV, but rises to 38 μm² per μm³ by 5 eV. The sphere's plasmon needs ε₁ near −3.5 and a small ε₂.", "From 0.3 eV, the lowest energy that is looked at, to 2.95 eV, ε₁ is negative for one polarisation and positive for another, and that is the widest of several such stretches. But to count as hyperbolic it has to be larger in size than ε₂ in both, and no such range is 0.05 eV wide. Within that stretch it comes nearest at 1.48 eV, where ε is 13 + 29i across c and −9.7 + 27i along c.", "The remaining notes are on the crystal's structure and ground state.", "The magnetic order is undecided, since the lowest states are too close to rank with confidence. DFT often gives a metal weak moments that the real one lacks, so this one's may not be real."]}, "run_times": {"this_property": ["r²SCAN single point with independent-particle optics (9 atoms, 720 k-points, 143 bands, k·p interpolation between the k-points, spin-polarised): 4.3 min on 4 vCPUs (AMD EPYC)."]}}